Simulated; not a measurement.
{"formula": "YNi4Si", "space_group": "Cmmm", "property": "orbital make-up of the electronic states", "method": {"name": "r²SCAN, with Löwdin's projections of the states", "program": "our DFT code", "known_error": "In our tests on 61 crystals, our DFT code and VASP agreed within 0.05 eV on a centre and 1 point on a share nine times in ten, but another choice of orbitals often changes a share by 10 to 60% of itself, and typically moves a centre by 0.1 eV, or by 0.3 for an early metal's d and 0.7 for a metal's p."}, "notes": ["Our DFT code projects the states on free atoms' orbitals, made orthogonal by Löwdin's method, and our own script averages over energy, so counts and shares are approximate.", "A shell's centre is the mean energy of the middle 80% of its filled states, over all its element's atoms, and its marks are the means around their 10% and 90% points. Its count includes its share of the bonds, so a formally empty shell has one too.", "Energies are from the Fermi level, and states are counted down to −12 eV, or −17 for Y 4d and Si 3p. A shell may have gaps between its marks, so its centre is a mean and needn't be a level. Weight in a distant band can pull a mark far out, and the centre too.", "Densities of states are of both spins, and are converged to about 5%, except beside narrow peaks and in dips. Those at the Fermi level are averaged over about 0.1 eV, so beside a steep edge they take in its tail.", "The rest of the states lies in shells that aren't named, such as most elements' outer s, or in no orbital, as between the atoms. Most metals' empty p shells aren't projected on, so their neighbours' counts and shares take in part of that weight.", "The d shell of Y is wide enough to take in part of the neighbours' states, so its weight in the filled states and at the Fermi level can be too high."], "structure": {"cell": {"a": 5.028, "b": 8.115, "c": 3.912}, "sites": [["Y", "2a", 0, 0, 0], ["Ni", "4f", 0.25, 0.25, 0.5], ["Ni", "4i", 0, 0.3416, 0], ["Si", "2c", 0.5, 0, 0.5]], "relaxed_in": "r²SCAN", "starting_structure": "a calculated one from the Materials Project"}, "values": {"filled_shells": {"Y 4d": {"electrons_per_atom": 2.2, "centre_eV": -2.9, "lower_mark_eV": -6.4, "upper_mark_eV": -0.6}, "Ni 3d": {"electrons_per_atom": 8.9, "centre_eV": -2.05, "lower_mark_eV": -3.7, "upper_mark_eV": -0.8}, "Si 3p": {"electrons_per_atom": 3.2, "centre_eV": -4.39, "lower_mark_eV": -6.4, "upper_mark_eV": -1.4}}, "states_at_the_fermi_level_per_eV_per_atom": 0.59, "mean_states_per_eV_per_atom_in_ranges_from_the_fermi_level": {"−1.5 to 0 eV": 1.61, "−0.3 to 0 eV": 0.6, "0 to 0.3 eV": 0.55, "0 to 1.5 eV": 0.54}, "shares_at_the_fermi_level_percent": {"Ni 3d": 61, "Y 4d": 12, "Si 3p": 10, "the rest": 16}, "states_at_the_fermi_level_per_eV_per_atom_of_its_element": {"Y 4d": 0.43, "Ni 3d": 0.54, "Si 3p": 0.37}}, "ground_state": {"method": "r²SCAN", "program": "our DFT code", "energy_above_hull_meV_per_atom": 0, "magnetic_order": "none"}, "notes_on_the_results": {"notes": ["Within 1.5 eV of the Fermi level the density of states, per eV and atom and averaged over about 0.1 eV, is highest (2.87) at −1.10 eV. It stays above half of that from −1.63 to −0.68 eV. Within 1.5 eV of the Fermi level it is lowest (0.36) at the upper end of that range."]}, "run_times": {"this_property": ["Our DFT code, r²SCAN single point with density of states (6 atoms, 576 k-points, 3,825-point k-mesh for the density of states): 12 s on 16 vCPUs (AMD EPYC)."]}}